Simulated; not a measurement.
{"material": "GaN with Ca on 16.7% of the cation sites and Hf on 16.7% of the cation sites, as a (0001) film at 0% biaxial strain", "series": ["GaN with 8 X on cation sites and 8 Hf on cation sites, in a cell of 48 formula units, as a film at 0% strain: the element X changes", "GaN with 8 Ca on cation sites and 8 X on cation sites, in a cell of 48 formula units, as a film at 0% strain: the element X changes", "GaN with n Ca on cation sites and n Hf on cation sites, in a cell of 48 formula units, as a film at 0% strain: the number n changes", "GaN with 8 Ca on cation sites and 8 Hf on cation sites, in a cell of 48 formula units, as a film: the strain changes"], "method": "Plane-wave PAW DFT in our DFT code, with static nuclei, in a neutral periodic cell of 48 formula units, Ga32Ca8Hf8N48. Structures were searched with the learned potential PET-MAD, which also proposed the steps, and relaxed on r²SCAN+rVV10's forces at the k-point (¼, ¼, ¼). Values in r²SCAN, PBEsol and LDA are each relaxed again in that functional, on its own lattice, and HSE06's are single points on the r²SCAN+rVV10 structures. Energies, gaps and charges are taken on four k-points that include Γ, after a search for lower electronic states, which also tries spin in the main method, and in the others if the gap is narrow. A gap is between the last filled and the first empty level there, a defect's included. The smooth cutoff is centred at 570 eV, or 510 eV in HSE06. The film is a bulk cell with no surfaces, whose plane is held at this strain from the same composition's stress-free wurtzite phase (positive is tensile). Its height is free. The cations are in one fixed quasi-random arrangement. Coordinations are Hoppe's effective ones, with their weighted bond lengths. The layered structure is the wurtzite's own cell, relaxed with each column's mean buckling held at zero, so it needn't be a minimum. Two cells' levels are lined up by the mean electrostatic potential at their N atoms. There is no vibrational, surface or interface energy.", "known_errors": ["The checks against measurements give mean differences, for r²SCAN+rVV10 unless another method is named. Our marks were set beforehand. A value's is in brackets, and changes between compositions or stresses have to be within 50% of their size, with 80% going the right way.", "The lattice constant a, against AlScN and GaScN films: 0.8% off on 13 values (mark 1%); the changes are 31% off; 9 of 9 go the right way. This met our marks.", "The ratio c/a, against AlScN, AlBN, GaScN and ZnMgO films: 0.9% off on 20 values (mark 1.5%); the changes are 33% off; 12 of 12 go the right way. This met our marks.", "The HSE06 gap, against AlScN, AlBN, AlYN and ZnMgO films: 12% off on 13 values (mark 10%); the changes are 39% off; 7 of 8 go the right way. This missed our marks.", "The dopant's share past which rock salt is lower than wurtzite, against where it first appears in films: 33% off on 4 values (mark 25%). This missed our marks. It's 49% against 35 to 40% in AlScN, 37% against 58% in ZnMgO, and 19% against 30% in AlCrN.", "Other dopants weren't checked, nor the effects of vacancies or strain.", "VASP's r²SCAN+rVV10 differs by 1% on 7 energies (of 339 meV per formula unit on average).", "In undoped crystals, on 33 energies (of 350 meV per formula unit on average), the differences from the RPA are 3% for r²SCAN+rVV10, 5% for r²SCAN, 9% for PBEsol, 6% for LDA and 4% for HSE06.", "A doped cell's stress-free phases are searched twice, the second time harder. So a lower form may remain.", "Another quasi-random arrangement of the dopants changed 36 energies between phases by 5% on average, and 27 meV per formula unit at most."], "energy_over_the_wurtzite_phase_meV_per_formula_unit": {"layered hexagonal (held flat)": {"r²SCAN+rVV10": 331.8, "r²SCAN": 334.0, "PBEsol": 311.6, "LDA": 320.1, "HSE06": 343.4, "methods_agree_on_the_sign": "yes"}}, "lowest_of_these": {"r²SCAN+rVV10": "wurtzite", "r²SCAN": "wurtzite", "PBEsol": "wurtzite", "LDA": "wurtzite", "HSE06": "wurtzite"}, "changes": {"from": "GaN with Ca on 16.7% of the cation sites and Hf on 16.7% of the cation sites, stress-free", "the layered hexagonal (held flat) phase's energy over the wurtzite phase's, in meV per formula unit": {"r²SCAN+rVV10": 93.7, "r²SCAN": 84.7, "PBEsol": 94.5, "LDA": 101.8, "HSE06": 96.0, "methods_agree_on_the_sign": "yes"}, "the wurtzite phase's gap, in eV": {"r²SCAN+rVV10": 0.0, "r²SCAN": 0.0, "PBEsol": 0.0, "LDA": 0.0, "HSE06": 0.0, "methods_agree_on_the_sign": "too close to tell"}, "the wurtzite phase's last filled and first empty levels, in eV": {"HSE06": [0.0, 0.0]}}, "phases": {"wurtzite": {"search": "PET-MAD relaxed 17 starts, of which 17 kept this phase, and r²SCAN+rVV10 refined 1.", "r²SCAN+rVV10": {"a_A": 3.348, "c_A": 5.286, "c_over_a": 1.579, "mean_u": 0.3856, "least_and_most_buckling_of_a_column_A": [0.3, 0.75], "volume_per_cation_site_A3": 25.65, "by_element": {"Ga": {"coordination": 3.9, "bond_A": 1.962, "bader_charge_e": 1.63}, "Ca": {"coordination": 4.0, "bond_A": 2.287, "bader_charge_e": 1.45}, "Hf": {"coordination": 4.0, "bond_A": 2.048, "bader_charge_e": 2.31}, "N": {"coordination": 3.6, "bond_A": 1.994, "bader_charge_e": -1.71}}, "mean_stress_in_the_plane_GPa": 0.0}, "r²SCAN": {"a_A": 3.355, "c_A": 5.302}, "PBEsol": {"a_A": 3.349, "c_A": 5.29}, "LDA": {"a_A": 3.318, "c_A": 5.237}, "gap_eV": {"r²SCAN+rVV10": 1.67, "r²SCAN": 1.67, "PBEsol": 1.27, "LDA": 1.44, "HSE06": 2.46}}, "layered hexagonal (held flat)": {"r²SCAN+rVV10": {"a_A": 3.348, "c_A": 5.008, "c_over_a": 1.496, "mean_u": 0.5, "least_and_most_buckling_of_a_column_A": [0.0, 0.0], "volume_per_cation_site_A3": 24.3, "by_element": {"Ga": {"coordination": 3.2, "bond_A": 1.89, "bader_charge_e": 1.65}, "Ca": {"coordination": 4.2, "bond_A": 2.249, "bader_charge_e": 1.41}, "Hf": {"coordination": 4.2, "bond_A": 2.067, "bader_charge_e": 2.35}, "N": {"coordination": 3.1, "bond_A": 1.938, "bader_charge_e": -1.73}}, "mean_stress_in_the_plane_GPa": -13.8}, "r²SCAN": {"a_A": 3.355, "c_A": 5.073}, "PBEsol": {"a_A": 3.349, "c_A": 4.997}, "LDA": {"a_A": 3.318, "c_A": 4.929}, "gap_eV": {"r²SCAN+rVV10": 1.96, "r²SCAN": 1.94, "PBEsol": 1.54, "LDA": 1.75, "HSE06": 2.71}, "last_filled_and_first_empty_levels'_shifts_from_the_wurtzite_phase_eV": {"HSE06": [0.01, 0.26]}}}, "r²SCAN+rVV10_structure_of_the_wurtzite_phase": {"cell_A": [[10.043, 0.0, 0.0], [0.0, 11.597, 0.0], [0.0, 0.0, 10.572]], "fractional_positions": {"Ga": "0.9980 0.0089 0.9963; 0.1689 0.2419 0.0008; 0.0019 0.1568 0.2490; 0.9945 0.0067 0.5036; 0.1564 0.2579 0.5031; 0.9972 0.1715 0.7487; 0.1623 0.4163 0.7449; 0.9856 0.6707 0.2615; 0.1582 0.9278 0.2571; 0.9932 0.4969 0.5134; 0.9907 0.6686 0.7419; 0.1600 0.9183 0.7489; 0.3298 0.1648 0.2608; 0.5076 0.4072 0.2616; 0.5097 0.2491 0.5011; 0.3344 0.4973 0.0160; 0.5042 0.7406 0.9975; 0.5127 0.9230 0.2614; 0.5186 0.7533 0.5037; 0.5071 0.9041 0.7462; 0.8355 0.2452 0.9926; 0.6715 0.1580 0.2585; 0.6742 0.9980 0.5058; 0.8348 0.2444 0.5038; 0.6719 0.1666 0.7413; 0.8323 0.4120 0.7452; 0.6594 0.4945 0.9973; 0.8341 0.9222 0.2597; 0.6785 0.4996 0.5061; 0.8300 0.7563 0.5101; 0.6731 0.6644 0.7460; 0.8416 0.9272 0.7477", "Ca": "0.1646 0.4043 0.2391; 0.3374 0.9947 0.0007; 0.3395 0.0013 0.4852; 0.3294 0.1592 0.7337; 0.5062 0.4186 0.7467; 0.3350 0.6830 0.7633; 0.6661 0.0050 0.9881; 0.8183 0.7600 0.9819", "Hf": "0.9952 0.4969 0.9859; 0.1487 0.7551 0.0111; 0.1559 0.7521 0.4953; 0.5021 0.2548 0.0081; 0.3384 0.6730 0.2353; 0.3308 0.4970 0.4932; 0.8325 0.4086 0.2491; 0.6719 0.6662 0.2515", "N": "0.9956 0.9978 0.1880; 0.1652 0.2183 0.1824; 0.9974 0.1682 0.4363; 0.1509 0.4234 0.4514; 0.0041 0.0103 0.6864; 0.1404 0.2631 0.6847; 0.0026 0.1738 0.9370; 0.1735 0.4141 0.9540; 0.9781 0.5154 0.1798; 0.1502 0.7537 0.2096; 0.9842 0.6590 0.4466; 0.1368 0.9144 0.4362; 0.9956 0.5012 0.7022; 0.1383 0.7584 0.6833; 0.0067 0.6596 0.9269; 0.1460 0.9122 0.9366; 0.3373 0.9953 0.2297; 0.5056 0.2447 0.2069; 0.3295 0.2020 0.4412; 0.5177 0.4179 0.4466; 0.3339 0.9636 0.6998; 0.5215 0.2394 0.6762; 0.3360 0.1843 0.9482; 0.4920 0.4229 0.9659; 0.3577 0.5014 0.2089; 0.5113 0.7592 0.1908; 0.3400 0.6742 0.4365; 0.5322 0.9040 0.4390; 0.3108 0.5000 0.6788; 0.5272 0.7474 0.6789; 0.3239 0.6653 0.9975; 0.5062 0.8840 0.9261; 0.6721 0.0007 0.2061; 0.8363 0.2404 0.1844; 0.6739 0.1643 0.4415; 0.8371 0.4119 0.4433; 0.6725 0.0000 0.6921; 0.8357 0.2504 0.6879; 0.6705 0.1926 0.9256; 0.8223 0.4118 0.9387; 0.6650 0.4925 0.1907; 0.8344 0.7580 0.2060; 0.6766 0.6623 0.4431; 0.8375 0.9181 0.4478; 0.6961 0.5102 0.6827; 0.8333 0.7562 0.6969; 0.6427 0.6443 0.9315; 0.8542 0.9366 0.9235"}}, "run_times": ["one phase's search with PET-MAD, and its r²SCAN+rVV10 relaxations in our DFT code, 2 runs (96 atoms): 206 to 270 s each on 8 vCPUs (AMD EPYC).", "one phase's r²SCAN+rVV10 relaxations in our DFT code as a clamped film, with starts and steps from PET-MAD (96 atoms): 293 s on 8 vCPUs (Intel Xeon).", "one route's r²SCAN+rVV10 relaxations and elastic bands in our DFT code, with starts and steps from PET-MAD (96 atoms): 974 s on 8 vCPUs (AMD EPYC 9755).", "r²SCAN+rVV10 single points in our DFT code, with a search for lower electronic states and Bader charges (96 atoms): 971 s on 8 vCPUs (AMD EPYC 9755).", "the phases, bands and saddle relaxed again in r²SCAN, in our DFT code, with steps from PET-MAD (96 atoms): 873 s on 8 vCPUs (AMD EPYC 9755).", "r²SCAN single points in our DFT code, with a search for lower electronic states (96 atoms): 440 s on 8 vCPUs (AMD EPYC 9755).", "the phases, bands and saddle relaxed again in PBEsol, in our DFT code, with steps from PET-MAD (96 atoms): 569 s on 8 vCPUs (AMD EPYC 9755).", "PBEsol single points in our DFT code, with a search for lower electronic states (96 atoms): 101 s on 8 vCPUs (AMD EPYC 9755).", "the phases, bands and saddle relaxed again in LDA, in our DFT code, with steps from PET-MAD (96 atoms): 1,155 s on 8 vCPUs (AMD EPYC 9755).", "LDA single points in our DFT code, with a search for lower electronic states (96 atoms): 107 s on 8 vCPUs (AMD EPYC 9755).", "HSE06 single points in our DFT code, with a search for lower electronic states (96 atoms): 36 s on one H100."]}